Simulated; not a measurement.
{"formula": "KAg5S3", "space_group": "P-62c", "property": "self-trapping of a carrier as a small polaron", "of": {"carrier": "hole"}, "method": {"name": "r²SCAN supercell at one k-point, searched from several distortions in PBEsol, with the carrier's self-interaction avoided by taking its energy from an orbital of the distorted, neutral cell and its forces from a run with a twentieth of it", "program": "VASP 6.6.1, with our DFT code for the permittivities", "known_error": "In 34 cases in oxides and halides, of which only three were free holes, it agreed with measurement on whether a carrier traps itself."}, "notes": ["Only a few of the crystal's bonds and sites were distorted, so a trap elsewhere isn't ruled out.", "The remaining notes are on the crystal's structure and ground state.", "r²SCAN puts Cu's and Ag's filled d levels too high, so such a compound's gap is typically 0.6 to 1.1 eV too narrow, and can close."], "structure": {"cell": {"a": 13.358, "c": 7.929}, "sites": [["K", "2a", 0, 0, 0], ["K", "4f", "1/3", "2/3", 0.0006], ["Ag", "6g", 0.475, 0, 0], ["Ag", "6h", 0.3085, 0.0036, 0.25], ["Ag", "6h", 0.3574, 0.3579, 0.25], ["Ag", "12i", 0.1541, 0.8208, 0.0004], ["S", "6h", 0.0895, 0.8728, 0.25], ["S", "6h", 0.1167, 0.5397, 0.25], ["S", "6h", 0.449, 0.2239, 0.25]], "relaxed_in": "r²SCAN", "starting_structure": "a measured one from the Crystallography Open Database"}, "values": {"trapping_energy_eV": 0.0}, "ground_state": {"method": "r²SCAN", "program": "our DFT code", "energy_above_hull_meV_per_atom": 0, "magnetic_order": "none"}, "notes_on_the_results": {"notes": ["The supercell has 108 atoms, and its images lie 13.4 Å apart. In that cell, at one mean-value k-point, away from Γ, VASP relaxed five starting distortions with PBEsol, in which none bound the hole, and then the likeliest of them with r²SCAN. In r²SCAN, at that k-point, the undistorted cell's highest filled orbital is 53% on Ag and 45% on S, counting only what lies within spheres about the atoms.", "No self-trapped hole was found. From the likeliest starting structure it spread too far to count as localised in both functionals, even when the forces that it exerts on the atoms were artificially increased. So the trapping energy is given as 0. A large polaron, wider than the cell, isn't ruled out.", "A starting distortion around a single atom was calculated for Ag and S, and for no other element. A lower state may have been missed, since the starting structures covered two of the four sites of Ag and two of the three sites of S."]}, "run_times": {"this_property": ["Our DFT code, r²SCAN single point (54 atoms, 12 k-points): 67 s on 4 vCPUs (Intel Xeon).", "Our DFT code, r²SCAN DFPT Γ-point phonons, permittivity and Born charges with their ground state (54 atoms, 36 k-points, 96-point k-mesh for the density and further k-points of its own for the field's response): 31 min on 16 vCPUs (Intel Xeon)."]}}